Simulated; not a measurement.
{"formula": "GeSeS", "space_group": "Pmm2", "property": "Seebeck coefficient against doping and temperature", "of": {"carriers": "electrons"}, "method": {"name": "Boltzmann equation at a constant relaxation time, on r²SCAN's bands with spin–orbit coupling and without rVV10", "program": "The DFT code and BoltzTraP2 26.3.1", "known_error": "In our tests on 18 doped crystals with gaps under 1 eV in r²SCAN, it missed 76 measured coefficients by 24 μV/K in the median, and nine in ten by under 100."}, "notes": ["The undoped values hang on the gap, and the coefficient above all on the assumption that electrons and holes have the same relaxation time. At 300 K they hold only for a perfect crystal, since a real one's defects can outnumber so few carriers.", "Each mass is that of one parabolic band with as many electrons and the same conductivity or Seebeck coefficient. Those are of the electrons alone, and count the undoped crystal's own among them.", "The values without an axis are for grains of all orientations side by side.", "While one sign of carrier conducts, the coefficient depends on how the relaxation time changes with energy, and not on its length. The second set of values has scattering in proportion to the density of states, which in doped crystals missed measurements by more, nearly always falling short, and sometimes had the wrong sign.", "Doping only moves the Fermi level in the static crystal's bands, which is crude at 10²¹ per cm³. Phonon drag and polarons are left out, and whether the crystal can be so doped or so heated isn't calculated."], "caution": "Some of these results are doubtful; see the notes after them.", "structure": {"cell": {"a": 3.516, "b": 3.622, "c": 5.722}, "sites": [["Ge", "1a", 0, 0, 0], ["Se", "1b", 0, 0.5, 0.265], ["S", "1c", 0.5, 0, 0.7539]], "relaxed_in": "r²SCAN+rVV10", "starting_structure": "a calculated one from the Alexandria database"}, "values": {"net_doping_per_cm3": [1e+18, 1e+19, 1e+20, 1e+21], "seebeck_coefficient_microvolt_per_K": {"300 K": [-352, -176, -82, -31], "600 K": [-160, -266, -154, -62], "900 K": [-101, -163, -204, -92]}, "seebeck_coefficient_with_scattering_by_density_of_states_microvolt_per_K": {"300 K": [-293, -113, -10, -11], "600 K": [-256, -187, -53, -23], "900 K": [-177, -174, -97, -34]}, "seebeck_coefficient_by_axis_microvolt_per_K": {"a": {"300 K": [-350, -174, -74, -30], "600 K": [-27, -232, -141, -61], "900 K": [41, -42, -184, -92]}, "b": {"300 K": [-358, -183, -89, -33], "600 K": [-255, -293, -167, -66], "900 K": [-220, -253, -223, -98]}, "c": {"300 K": [-353, -176, -88, -29], "600 K": [-386, -299, -160, -58], "900 K": [-345, -325, -214, -85]}}, "conductivity_over_relaxation_time_1e18_per_ohm_m_s": {"300 K": [0.094, 0.93, 8.3, 61], "600 K": [0.39, 0.95, 7.8, 60], "900 K": [1.8, 2.0, 7.5, 59]}, "conductivity_over_relaxation_time_by_axis_1e18_per_ohm_m_s": {"a": {"300 K": [0.14, 1.3, 11, 67], "600 K": [0.65, 1.3, 9.9, 66], "900 K": [3.0, 3.1, 9.2, 65]}, "b": {"300 K": [0.064, 0.64, 6.5, 58], "600 K": [0.26, 0.7, 6.3, 57], "900 K": [1.2, 1.5, 6.3, 56]}, "c": {"300 K": [0.083, 0.81, 7.5, 59], "600 K": [0.27, 0.82, 7.2, 57], "900 K": [1.2, 1.5, 6.9, 55]}}, "undoped_seebeck_coefficient_microvolt_per_K": {"300 K": -189, "600 K": -111, "900 K": -92}, "undoped_seebeck_coefficient_with_scattering_by_density_of_states_microvolt_per_K": {"300 K": -517, "600 K": -260, "900 K": -177}, "undoped_seebeck_coefficient_by_axis_microvolt_per_K": {"a": {"300 K": 0, "600 K": 36, "900 K": 51}, "b": {"300 K": -304, "600 K": -223, "900 K": -215}, "c": {"300 K": -603, "600 K": -399, "900 K": -348}}, "undoped_conductivity_over_relaxation_time_1e18_per_ohm_m_s": {"300 K": 0.0069, "600 K": 0.36, "900 K": 1.8}, "undoped_conductivity_over_relaxation_time_by_axis_1e18_per_ohm_m_s": {"a": {"300 K": 0.012, "600 K": 0.63, "900 K": 3.0}, "b": {"300 K": 0.0042, "600 K": 0.23, "900 K": 1.2}, "c": {"300 K": 0.0043, "600 K": 0.23, "900 K": 1.1}}, "undoped_carriers_of_each_sign_per_cm3": {"300 K": 5.2e+16, "600 K": 3e+18, "900 K": 1.6e+19}, "fermi_level_above_the_conduction_band_bottom_eV": {"300 K": [-0.04, 0.04, 0.18, 0.47], "600 K": [-0.08, -0.01, 0.15, 0.46], "900 K": [-0.06, -0.04, 0.11, 0.44]}, "conductivity_mass_in_electron_masses": {"300 K": [0.3, 0.3, 0.34, 0.46], "600 K": [0.33, 0.33, 0.36, 0.47], "900 K": [0.36, 0.37, 0.39, 0.48]}, "seebeck_mass_in_electron_masses": {"300 K": [0.34, 0.36, 0.62, 1.0], "600 K": [0.49, 0.51, 0.68, 1.1], "900 K": [0.66, 0.67, 0.77, 1.1]}, "highest_power_factor_over_relaxation_time_1e10_W_per_m_K2_s": {"300 K": 6.9, "600 K": 24, "900 K": 50}, "doping_at_that_power_factor_per_cm3": {"300 K": 3e+20, "600 K": 5e+20, "900 K": 1e+21}, "seebeck_coefficient_at_that_power_factor_microvolt_per_K": {"300 K": -54, "600 K": -87, "900 K": -92}, "with_a_coefficient_of_at_least_100_microvolt_per_K": {"highest_power_factor_over_relaxation_time_1e10_W_per_m_K2_s": {"300 K": 4.5, "600 K": 24, "900 K": 49}, "doping_at_that_power_factor_per_cm3": {"300 K": 5e+19, "600 K": 3e+20, "900 K": 8e+20}, "seebeck_coefficient_at_that_power_factor_microvolt_per_K": {"300 K": -100, "600 K": -100, "900 K": -101}}, "gap_of_these_bands_eV": 0.31}, "ground_state": {"method": "r²SCAN+rVV10", "program": "dft", "energy_above_hull_meV_per_atom": 50, "magnetic_order": "none"}, "notes_on_the_results": {"notes": ["The undoped crystal's own electrons and holes change the coefficient by 10 μV/K or more up to 10¹⁹ per cm³ at 600 K and up to 10¹⁹ at 900 K, and the second set's often at heavier doping and lower temperature too. Those values hang on the gap, and on giving electrons and holes the same relaxation time. r²SCAN usually makes a gap too narrow. HSE06 gives these bands a gap of 0.92 eV.", "The bands have a gap of 0.31 eV, against a gap of 0.29 eV without spin–orbit coupling.", "Within 0.3 eV of their bottom, the conduction bands have minima at the zone-boundary point k = (0, 0.5, 0.5) (one valley), at Γ (one valley, 0.09 eV higher), at the zone-boundary point k = (0.5, 0.5, 0) (one valley, 0.16 eV higher) and at the zone-boundary point k = (0.5, 0, 0.5) (one valley, 0.24 eV higher). Here k is in the reciprocal axes of the conventional cell. Valleys with a barrier of under 15 meV between them count as one. Where two bands cross, the interpolation can make the crossing look like a valley.", "The sums count the calculated bands' states within 1.2 eV of the band edges, with BoltzTraP2's limit on the Fermi function's argument (fd._FD_XMAX) set to 60. For the second set, our script finds the mean squared velocity at each energy in bins of 0.005 meV, on up to eight randomly shifted k-meshes.", "BoltzTraP2 interpolated the bands from 650 k-points that symmetry leaves distinct, and misses further points near the edges by about 1 meV. As a check, the sums were repeated with those further points in the interpolation, with other random shifts. That changes the given tables of Seebeck coefficients and conductivities by 1% or less, with a coefficient's size taken as at least 86 μV/K and at most 500.", "The highest power factor is sought among the dopings of 10¹⁷ to 10²¹ per cm³ that give the coefficient the carriers' own sign, and leave the Fermi level within 0.5 eV of the gap. At 900 K it is still rising at one of those limits. At 300, 600 and 900 K its coefficient is under 100 μV/K in size, so the carriers' own conduction of heat would leave a poor thermoelectric.", "The remaining notes are on the crystal's structure and ground state.", "The crystal's relaxation began in space group P1 with 3 atoms in the primitive cell, and ended within 0.03 Å of the higher symmetry of space group Pmm2.", "In r²SCAN+rVV10, a gap as narrow as this crystal's is often half the real one, or less."]}, "run_times": {"this_property": ["r²SCAN single point, 2 runs (3 atoms): 6 s (120 k-points) and 9 s (480 k-points) on 4 vCPUs (AMD EPYC).", "r²SCAN single point with band energies, 2 runs (3 atoms, 288 k-points): 9 s (bands at 27 k-points) and 15 s (bands at 481 k-points) on 4 vCPUs (AMD EPYC).", "r²SCAN+SOC single point with band energies, 3 runs (3 atoms, 240 k-points): from 13 s (bands at 155 k-points) to 25 s (bands at 270 k-points) on 16 vCPUs (Intel Xeon), summing to 62 s.", "BoltzTraP2, band interpolation and Boltzmann transport, 2 runs (3 atoms, 8 bands): 24 s (682 irreducible k-points) and 25 s (650 irreducible k-points) on 4 vCPUs (AMD EPYC).", "BoltzTraP2, band interpolation and search for valleys (3 atoms, 8 bands, 650 irreducible k-points): 13 s on 4 vCPUs (AMD EPYC).", "Together these used 23 vCPU-minutes."]}}